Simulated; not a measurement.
{"formula": "LiPaPd2As2", "space_group": "P-3m1", "property": "refractive index and optical absorption", "method": {"name": "r²SCAN by independent particles, moved to HSE06's gap, without excitons, local fields, phonons or spin–orbit coupling", "program": "dft", "known_error": "In our tests on 54 crystals with direct gaps over 1.2 eV, it missed the refractive index measured below the gap by 3% on average, while Abbe numbers were about a quarter too high, and absorption near the edge was often only half the measured."}, "notes": ["The onsets share the error of HSE06's gap. In our three tests on gaps that end in an empty f level, HSE06 without spin–orbit coupling lay 0 to 1.1 eV above the measured optical gap.", "The remaining notes are on the crystal's structure and ground state.", "Few compounds of Pa have been made, so a missing competing phase is likelier than usual.", "The ground state's two gaps alone don't show whether spin–orbit coupling has inverted the bands.", "With spin–orbit coupling a gap in r²SCAN is usually too narrow, unless the bands are inverted, so it needn't be nearer the real one than the gap without."], "caution": "Some of these results are doubtful; see the notes after them.", "structure": {"cell": {"a": 4.233, "c": 6.672}, "sites": [["Li", "1a", 0, 0, 0], ["Pa", "1b", 0, 0, 0.5], ["Pd", "2d", "1/3", "2/3", 0.1605], ["As", "2d", "1/3", "2/3", 0.7409]], "relaxed_in": "r²SCAN", "starting_structure": "a calculated one from the Alexandria database"}, "values": {"refractive_index_at_long_wavelengths": 5.03, "electronic_permittivity": 25.3, "refractive_index_at_589_nm": 4.77, "refractive_index_at_589_nm_by_polarisation": {"across c": 4.46, "along c": 5.33}, "birefringence_at_long_wavelengths": 0.078, "birefringence_at_589_nm": 0.864, "abbe_number": null, "onset_of_direct_absorption_at_1_per_μm_eV": 1.03, "onset_above_band_gap_eV": 0.28, "onset_of_direct_absorption_at_10_per_μm_eV": 1.14, "direct_absorption_at_589_nm_per_μm": 71, "efficiency_of_an_ideal_solar_cell_0.5_μm_thick_by_direct_absorption_percent": 20.0}, "ground_state": {"method": "r²SCAN", "program": "dft", "energy_above_hull_meV_per_atom": 0, "magnetic_order": "none"}, "notes_on_the_results": {"notes": ["Every transition is moved up by 0.50 eV, which makes the least direct gap 0.98 eV, as in HSE06. The band gap in HSE06 is 0.74 eV, and without phonons nothing is absorbed between the two.", "The transition across r²SCAN's least direct gap, at A, is forbidden or nearly so: its Kane energy 2|p|²/m is under 0.01 eV. The first transition at that point whose mean Kane energy is 1 eV or more lies 1.81 eV higher.", "The polarisations' onsets lie close together: their spread, from where one reaches 1 per μm to where all do, is 0.03 eV.", "Up to 8 eV, the mean ε₂, smoothed by 0.1 eV, has peaks of 33 at 1.6 eV, 30 at 2.1 eV and 11 at 4.3 eV.", "Light of 589 nm lies above the direct gap, so the index there is the real part of a complex one, which we haven't tested and which can change fast with the wavelength. The mean index doesn't rise from 656 nm to 486, where it is 4.59 and 3.15, so it has no Abbe number.", "Sunlight (AM1.5G) offers 58.0 mA/cm² above the band gap of 0.74 eV, of which a film 500 nm thick on a mirror, with no reflection at its front, absorbs 47.2 by direct transitions. With only the radiative loss of a perfect absorber with that gap, a film's efficiency would be 20.0%. That is as uncertain as the absorption near the edge.", "The shift exceeds the gap that it corrects, so the strength of the absorption near the edge is uncertain. If p, d or f levels of Pa form a band edge, spin–orbit coupling mixes them, which can brighten a weak or forbidden transition, though not one that parity forbids. r²SCAN misplaces the f levels of Pa, so the transitions from or to them are unreliable.", "Spin–orbit coupling, which is left out, narrows the least direct gap by 0.14 eV, and may move the onsets by as much.", "The remaining notes are on the crystal's structure and ground state.", "In r²SCAN, a gap as narrow as this crystal's is often half the real one, or less."]}, "run_times": {"this_property": ["HSE06 single point with band energies (6 atoms, 196 k-points, bands at 6 k-points): 55 s on 16 vCPUs (Intel Xeon).", "r²SCAN single point with independent-particle optics (6 atoms, 450 k-points, 85 bands, k·p interpolation between the k-points): 54 s on 4 vCPUs (Intel Xeon).", "r²SCAN single point with independent-particle optics (6 atoms, 450 k-points, 1 k-point for the optics, 30 empty bands): 26 s on 4 vCPUs (Intel Xeon).", "Together these used 20 vCPU-minutes."]}}